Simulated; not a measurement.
{"formula": "Sn(BF4)F", "space_group": "Cc", "property": "spin–orbit splittings at the band edges", "method": {"name": "r²SCAN with spin–orbit coupling", "program": "dft", "known_error": "In our tests on 11 semiconductors with no atom heavier than tellurium, r²SCAN's split-off energies were typically 5% under the measured ones (in Carrier and Wei, arXiv:cond-mat/0403409), while its gaps are usually too narrow, and its spin splittings have had only one test against measurement (Sakano et al., arXiv:1205.3005)."}, "notes": ["The bands, and so the gap, were made self-consistent with spin–orbit coupling, with no atom moved.", "Coordinates of k are in the reciprocal axes of the conventional cell.", "The remaining notes are on the crystal's structure and ground state.", "The gap of a halide in r²SCAN+rVV10 is typically 25 to 35% too narrow, by our tests."], "caution": "The crystal's structure or ground state is in some doubt; see the notes after the results.", "structure": {"cell": {"a": 11.044, "b": 6.628, "c": 5.572, "beta": 106.32}, "sites": [["Sn", "4a", 0, 0.217, 0], ["B", "4a", 0.2606, 0.309, -0.1227], ["F", "4a", 0.0541, 0.0404, 0.3234], ["F", "4a", 0.1512, 0.6354, 0.197], ["F", "4a", 0.2256, 0.2219, 0.0826], ["F", "4a", 0.3329, 0.5163, 0.4746], ["F", "4a", 0.3344, 0.1762, -0.2096]], "relaxed_in": "r²SCAN+rVV10", "starting_structure": "a calculated one from the Alexandria database"}, "values": {"r²SCAN_gap_without_the_coupling_eV": 5.14, "r²SCAN_gap_with_the_coupling_eV": 5.07, "valence_top_at": "Γ", "conduction_bottom_at": "near k = (0.06, 0.42, 0.47)", "valence_spin_splitting_meV": 0, "valence_spin_splitting_coefficient_α_eV_Å": "under 0.05", "conduction_spin_splitting_meV": 16}, "ground_state": {"method": "r²SCAN+rVV10", "program": "dft", "energy_above_hull_meV_per_atom": 0, "magnetic_order": "none"}, "notes_on_the_results": {"notes": ["Without the coupling, neither edge is a threefold level that lies clear of the other bands, so no split-off energy is given.", "Spins at the valence edge: the band's two branches lie within 1 meV of each other. Near Γ they have no splitting that is linear in k, or one with a coefficient under 0.05 eV Å. The fit gives about 0.034, which is too small to be resolved here.", "Spins at the conduction edge: the band's two branches lie 16 meV apart. The edge is a valley away from the k-points at which time reversal makes them meet, so it has no linear coefficient. Of such points the band comes nearest to the edge at the zone-boundary point k = (0.5, 0.5, −0.5), 27 meV higher, near which its branches part by 2αk, with α of 0.18 eV Å roughly along [1 1 −3], 0.10 roughly along [2 1 3], and next to nothing at right angles to both.", "The remaining notes are on the crystal's structure and ground state.", "The crystal's relaxation moved far from the starting structure.", "The crystal's strongest bonds, judged by their lengths, formed chains before its relaxation, and now form a three-dimensional network."]}, "run_times": {"this_property": ["r²SCAN single point, 2 runs (14 atoms): 10 s (48 k-points) and 26 s (196 k-points) on 4 vCPUs (AMD EPYC).", "r²SCAN single point with band energies (14 atoms, 48 k-points, bands at 105 k-points): 9 s on 16 vCPUs (AMD EPYC).", "r²SCAN single point with band energies (14 atoms, 48 k-points, bands at 18 k-points): 13 s on 4 vCPUs (AMD EPYC).", "r²SCAN+SOC single point with band energies (14 atoms, 48 k-points, with a search for the band edges over many further k-points): 30 s on 16 vCPUs (AMD EPYC).", "Together these used 14 vCPU-minutes."]}}